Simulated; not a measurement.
{"formula": "K4GeO3(NH2)2", "space_group": "P2_1/c", "property": "effective masses", "method": {"name": "r²SCAN without spin–orbit coupling or phonons, as the bare bands' conductivity masses, averaged over each edge's carriers at 300 K", "program": "The DFT code and BoltzTraP2 26.3.1", "known_error": "We have no test on bands as narrow as its holes', whose masses depend strongly on the functional, and whose real carriers often hop as small polarons, while in our tests the electrons' masses of 12 semiconductors were 8% off HSE06's."}, "notes": ["A carrier's mass is the harmonic mean over directions.", "The distance to the next band is the least at one k-point, among the states within 0.1 eV of the edge.", "Values are capped at 50 mₑ. A heavier mass is only rough, and the interpolation's noise can make it far too light.", "Coordinates of k are in the reciprocal axes of the conventional cell.", "The remaining notes are on the crystal's structure and ground state.", "The gap in r²SCAN is typically 20 to 30% too narrow, by our tests."], "values": {"electron_mass_mₑ": 0.49, "electron_masses_by_direction_mₑ": {"at 5° from the normal to the ab plane": 0.45, "along b": 0.49, "at 5° from a": 0.53}, "electron_density_of_states_mass_mₑ": 0.48, "effective_density_of_conduction_states_at_300_K_per_cm3": 8.3e+18, "conduction_bottom_at": "Γ", "distance_to_the_next_conduction_band_eV": 1.06, "hole_mass_mₑ": 17, "hole_masses_by_direction_mₑ": {"along c": 6.3, "along b": "over 50", "normal to the bc plane": "over 50"}, "hole_density_of_states_mass_mₑ": 18, "effective_density_of_valence_states_at_300_K_per_cm3": 2e+21, "valence_top_at": "zone-boundary point k = (0.5, 0.5, 0)", "distance_to_the_next_valence_band_eV": 0.0}, "structure": {"cell": {"a": 10.868, "b": 6.426, "c": 12.182, "beta": 105.73}, "sites": [["K", "4e", 0.0136, 0.1211, 0.3527], ["K", "4e", 0.1353, 0.1053, 0.1134], ["K", "4e", 0.3031, 0.6154, 0.1753], ["K", "4e", 0.352, 0.1858, 0.3995], ["Ge", "4e", 0.1981, 0.6936, 0.3999], ["O", "4e", 0.1072, 0.7334, 0.9925], ["O", "4e", 0.1565, 0.0516, 0.838], ["O", "4e", 0.1977, 0.6196, 0.7955], ["N", "4e", 0.3726, 0.6888, 0.492], ["N", "4e", 0.3991, 0.2261, 0.1644], ["H", "4e", 0.388, 0.554, 0.5389], ["H", "4e", 0.435, 0.0831, 0.1937], ["H", "4e", 0.4309, 0.678, 0.4391], ["H", "4e", 0.4807, 0.1879, 0.6736]], "relaxed_in": "r²SCAN", "starting_structure": "a calculated one from the Materials Project"}, "ground_state": {"method": "r²SCAN", "program": "dft", "energy_above_hull_meV_per_atom": 1, "magnetic_order": "none"}, "notes_on_the_results": {"notes": ["Holes, whose edge lies at the zone-boundary point k = (0.5, 0.5, 0): 6.28 mₑ along c, 84 along b and over 780 normal to the bc plane, with a harmonic mean of 17.4. Their density-of-states mass, with all bands and valleys, is 18.2 mₑ. Two bands meet at the edge, to within 5 meV."]}, "run_times": {"this_property": ["r²SCAN single point with band energies, 6 runs (56 atoms, 12 k-points): from 10 s (bands at 1 k-point) to 2.1 min (bands at 320 k-points) on 16 vCPUs (AMD EPYC), summing to 7.8 min.", "BoltzTraP2, band interpolation and Boltzmann transport (56 atoms, 5 bands, 333 irreducible k-points): 4 s on 4 vCPUs (AMD EPYC).", "Together these used 2.1 vCPU-hours."]}}